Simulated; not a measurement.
{"formula": "ThTcAsN", "space_group": "P4/nmm", "property": "optical response and colour of a metal", "method": {"name": "r²SCAN", "program": "dft", "known_error": "In our tests on 21 metals, its reflectance near 633 nm missed the measured one by 4 percentage points in the median, but by 19 to 28 in copper, TiN and AuAl₂, and in an earlier test by 38 in VN."}, "notes": ["The spectrum is that of independent particles, without local fields or spin–orbit coupling. The free electrons' damping isn't calculated, but taken as 0.1 eV. The transitions between bands are smeared by 0.1 eV, and their lifetimes, which would smooth peaks and dips, are left out.", "A reflectance is a flat surface's at normal incidence, and the colour is that of its mirror reflection in daylight. They and ε are means over polarisations. The film is free-standing and has that mean ε, and the sunlight is AM1.5G. The sphere is far smaller than the wavelength, and a value for a range is a mean over photon energy.", "These are the figures of the magnetic order that is given, and can change much with that order. The plasma energy and colour can be far off if the moments are false.", "The lowest plasmon is taken as the first energy at which ε₁ rises through zero with an ε₂ under 2, or under 5 if that zero is sharp. The strongest peak of energy loss can lie far higher. Over 8 eV ε₁ often grazes zero, so the plasmon can be many eV wide, and another zero could have counted. Its energy hasn't been tested against measurement.", "The remaining notes are on the crystal's structure and ground state.", "r²SCAN can give a metal moments that are too large, or that the real one lacks, and can choose the wrong order."], "caution": "The crystal's structure or ground state is in some doubt; see the notes after the results.", "values": {"unscreened_plasma_energy_of_free_electrons_eV": 2.83, "least_unscreened_plasma_energy_over_polarisations_eV": 0.43, "polarisation_of_plasmon_and_onset": "across c", "lowest_plasmon_eV": 16.97, "interband_onset_eV": null, "reflectance_percent": {"450 nm": 38, "550 nm": 49, "633 nm": 45, "650 nm": 43}, "permittivity_at_633_nm": {"ε1": 17, "ε2": 14}, "interband_ε2": {"0.5 eV": 13, "0.75 eV": 8.9, "1 eV": 7.5, "1.25 eV": 7.6, "1.5 eV": 7.2, "2 eV": 15, "3 eV": 9.8, "5 eV": 12}, "colour_CIELAB": {"L*": 75, "a*": -6, "b*": 9, "C*": 11}, "sunlight_absorbed_by_an_opaque_piece_percent": 58, "daylight_through_a_10_nm_film_percent": 24, "width_of_hyperbolic_range_eV": 0.13, "absorption_of_a_small_sphere_in_water_um2_per_um3": {"400 to 700 nm": 13, "700 to 1350 nm": 4.3}, "mean_interband_ε2_from_800_to_2500_nm": 8.9}, "structure": {"origin_choice": 2, "cell": {"a": 4.05, "c": 8.948}, "sites": [["Th", "2c", 0.25, 0.25, 0.3698], ["Tc", "2a", 0.75, 0.25, 0], ["As", "2c", 0.25, 0.25, 0.835], ["N", "2b", 0.75, 0.25, 0.5]], "relaxed_in": "r²SCAN", "starting_structure": "a calculated one from the Alexandria database"}, "ground_state": {"method": "r²SCAN", "program": "dft", "energy_above_hull_meV_per_atom": 0, "magnetic_order": "ferromagnetic", "kind_of_order_is_decided_in_this_method": false}, "notes_on_the_results": {"notes": ["The free electrons' plasma energy is 2.83 eV (3.5 across c and 0.4 along c). The plasmon is given for light polarised across c, where the crystal conducts best. That polarisation's ε₁ first rises through zero at 0.87 eV, but with an ε₂ of 13 that is too damped to count as a plasmon. The lowest zero that is sharp, or has little loss, is the plasmon at 16.97 eV.", "Up to 8 eV, the mean ε₂ of the transitions between bands has local peaks of 15 at 0.6 eV, 20 at 2.3 eV and 13 at 4.8 eV. For light polarised across c, the ε₂ of the transitions between bands is already over 1 at 0.3 eV, the lowest energy that is looked at, so no onset is given. A clear window, in which it stays under 1 just above the plasmon, is looked for only where the plasmon lies under 5 eV.", "Between 0.5 and 5 eV, a small sphere of it in water absorbs with its most prominent peak at 3.36 eV, where its cross-section for each volume is 25 μm² per μm³ and ε is 1.2 + 7.9i for the polarisation that absorbs most. By 5 eV that cross-section has risen further, to 38. The sphere's plasmon needs ε₁ near −3.5 and a small ε₂.", "From 0.3 eV, the lowest energy that is looked at, to 0.43 eV the crystal is hyperbolic: ε₁ is negative for one polarisation and positive for another, and in both larger in size than ε₂. The loss matters least at 0.35 eV, where ε is −58 + 36i across c and 7.8 + 4.9i along c. Its upper end is set by the negative ε₁, and just beyond it ε is −27 + 27i across c.", "The remaining notes are on the crystal's structure and ground state.", "The magnetic order is undecided, since the lowest states are too close to rank with confidence."]}, "run_times": {"this_property": ["r²SCAN single point with independent-particle optics (8 atoms, 576 k-points, 128 bands, k·p interpolation between the k-points, spin-polarised): 4.1 min on 4 vCPUs (Intel Xeon)."]}}